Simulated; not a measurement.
{"formula": "RaReF6", "space_group": "R-3m", "property": "band gap", "method": {"name": "HSE06, without phonons or spin–orbit coupling", "program": "dft", "known_error": "In our one test on a magnet of a 4d or 5d metal HSE06's gap was about 2 eV wider than the measured one, and in 44 magnetic insulators of 3d metals it missed by 0.7 eV on average."}, "notes": ["The least direct gap is taken within one spin.", "Excitations within a partly filled d shell can absorb light far below this gap.", "Spin–orbit coupling, which is left out, may change this gap.", "Coordinates of k are in the reciprocal axes of the conventional cell.", "The remaining notes are on the crystal's structure and ground state.", "Nearly all the compounds of Ra from which the hull is built are copies of like elements' compounds, so a missing competing phase is likelier than usual.", "The magnetic orders were compared without spin–orbit coupling, which is strong on Re, and can change which is lowest.", "r²SCAN can choose the wrong magnetic order, or give one to a crystal that really has none."], "caution": "The crystal's structure or ground state is in some doubt; see the notes after the results.", "structure": {"cell": {"a": 7.617, "c": 7.519}, "sites": [["Ra", "3a", 0, 0, 0], ["Re", "3b", 0, 0, 0.5], ["F", "18h", 0.1163, 0.8837, 0.6624]], "relaxed_in": "r²SCAN", "starting_structure": "a guess, made by putting other elements into another crystal's structure, with its cell estimated from like compounds, by learned potentials and a fit to DFT's volumes"}, "values": {"band_gap_eV": 4.08, "gap_type": "between opposite spins", "valence_top_at": "zone-boundary point k = (0.5, 0, 0.5)", "conduction_bottom_at": "zone-boundary point k = (0.5, 0.5, 0)", "least_direct_gap_eV": 5.8, "least_direct_gap_at": "Γ", "band_gap_with_spin_orbit_eV": null}, "ground_state": {"method": "r²SCAN", "program": "dft", "energy_above_hull_meV_per_atom": 0, "band_gap_eV": 2.63, "band_gap_with_spin_orbit_eV": 2.28, "magnetic_order": "ferromagnetic", "kind_of_order_is_decided_in_this_method": false}, "notes_on_the_results": {"notes": ["The valence top is in the majority spin, and the conduction bottom in the other.", "HSE06 with spin–orbit coupling isn't set up here for magnets. The change that the coupling makes in r²SCAN would leave a gap of 3.73 eV, but what it does to this partly filled shell there needn't hold in HSE06.", "The remaining notes are on the crystal's structure and ground state.", "The magnetic order is undecided, since the lowest states are too close to rank with confidence.", "The gap depends on the order: in r²SCAN and on the same k-points, another state, with opposed spins and no net moment, has a gap that is 0.08 eV wider."]}, "run_times": {"this_property": ["HSE06 single point with band energies (8 atoms, 54 k-points, bands at 2 k-points, spin-polarised): 15 s on 16 vCPUs (Intel Xeon)."]}}